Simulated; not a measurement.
{"formula": "Bi2O3", "space_group": "P2_1/c", "property": "the elastic constants, and the bulk, shear and Young's moduli, in a hybrid", "method": {"name": "small strains in a hybrid, starting from the crystal as relaxed in PBE0", "program": "dft", "run_in": "PBE0", "as_run": ["The DFT code strained the relaxed crystal in PBE0. Its stresses are corrected for a coarse k-mesh by runs of r²SCAN."], "by_quantity": ["bulk modulus: PBE0, Hill's mean"], "in_general": "The crystal is strained slightly along each independent direction, in the hybrid that relaxed it and its own magnetic order. Each cell's atoms are relaxed on a coarse k-mesh, and r²SCAN's change of stress on a fine one corrects for that, except in a magnetic or correlated insulator, or where a strain nearly closes r²SCAN's gap. The moduli are Hill's means at 0 K. The DFT code relaxes the crystal and each strained cell's atoms, and gives the stresses. Our own scripts combine them and fit the constants."}, "notes": ["The DFT code strained the relaxed crystal in PBE0. Its stresses are corrected for a coarse k-mesh by runs of r²SCAN."], "caution": "Some of these results are doubtful; see the notes after them.", "values": {"bulk_modulus_in_GPa": 41, "shear_modulus_in_GPa": 28, "Young's_modulus_in_GPa": 68}, "structure": {"cell": {"a": 5.83, "b": 8.409, "c": 7.548, "beta": 113.11}, "sites": [["Bi", "4e", 0.0243, 0.1763, 0.3598], ["Bi", "4e", 0.4564, 0.5378, 0.7224], ["O", "4e", 0.2346, 0.525, 0.9935], ["O", "4e", 0.265, 0.5466, 0.3706], ["O", "4e", 0.276, 0.1895, 0.2092]], "relaxed_in": "PBE0", "starting_structure": "a measured one from the Crystallography Open Database"}, "notes_on_the_results": {"notes": ["Elastic constants in GPa (atoms relaxed under strains of about 1%, x along a and y in the plane of a and b): C₁₁ = 101, C₁₂ = 33.5, C₁₃ = 38.2, C₂₂ = 40.0, C₂₃ = 14.5, C₃₃ = 120, C₄₄ = 21.4, C₅₅ = 35.4, C₆₆ = 40.0, C₁₅ = 12.0, C₂₅ = 3.7, C₃₅ = 12.5, C₄₆ = 4.6.", "A polycrystal, by Hill's mean: bulk modulus 41.1 GPa, shear modulus 27.8 GPa, Young's modulus 68.1 GPa, Poisson's ratio 0.22. The crystal is so anisotropic that the mean is only a rough guide, since Reuss's and Voigt's bounds put the bulk modulus between 34.2 and 48.1 GPa.", "Held at the hybrid's lattice and not its own, and with its atoms relaxed, r²SCAN gives a bulk modulus of 44.1 GPa and a shear modulus of 28.0 GPa."]}, "run_times": {"this_calculation": ["r²SCAN relaxation in a fixed cell for the elastic constants, 9 runs (20 atoms, 60 k-points): from 28 s (6 steps) to 58 s (7 steps) on 16 vCPUs, summing to 6.4 min.", "PBE0 relaxation in a fixed cell for the elastic constants, 8 runs (20 atoms, 20 k-points): from 4.0 min to 17 min (both of those: 5 steps) on 16 vCPUs, summing to 64 min.", "r²SCAN single point for the elastic constants, 12 runs (20 atoms): from 7 s (20 k-points) to 13 s (60 k-points) on 4 vCPUs (AMD EPYC), summing to 1.9 min.", "r²SCAN single point for the elastic constants, 4 runs (20 atoms, 60 k-points): 5 to 10 s each on 16 vCPUs (AMD EPYC), summing to 26 s.", "Together these used 19 vCPU-hours."]}}